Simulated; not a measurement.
{"formula": "K3SbS4", "space_group": "Cmc2_1", "property": "relaxed structure and ground state", "method": {"name": "AM05", "program": "VASP 6.6.1", "in_general": "The crystal is relaxed with density functional theory in VASP, a plane-wave PAW code, using AM05, a GGA functional, with spin. DFT starts from a learned potential's guess (PET-MAD or PET-OMat) where that lies near the starting structure, and from the starting structure too where the guess goes far. A few collinear magnetic orders are tried wherever a moment survives, and the relaxation keeps the starting symmetry unless such an order lowers it. All this is at 0 K, for perfectly ordered crystals, without zero-point energy, spin–orbit coupling, a Hubbard U or long-range dispersion forces. VASP gives the energies, forces and stresses, and our own optimiser moves the atoms and the cell, with the stress corrected for the finite cutoff."}, "structure": {"cell": {"a": 10.788, "b": 11.481, "c": 7.76}, "sites": [["K", "4a", 0, 0.1951, 0], ["K", "8b", 0.2193, 0.4624, 0.0064], ["Sb", "4a", 0, 0.2586, 0.5013], ["S", "4a", 0, 0.0754, 0.3642], ["S", "4a", 0, 0.4076, 0.2927], ["S", "8b", 0.1777, 0.2752, 0.6742]], "relaxed_in": "AM05", "starting_structure": "a measured one from the Crystallography Open Database", "before_relaxation": {"space_group": "Cmc2_1", "cell": {"a": 10.712, "b": 11.289, "c": 7.705}, "sites": [["K", "4a", 0, 0.2007, 0], ["K", "8b", 0.2232, 0.4699, 0.0078], ["Sb", "4a", 0, 0.2547, 0.4996], ["S", "4a", 0, 0.071, 0.3553], ["S", "4a", 0, 0.4091, 0.2957], ["S", "8b", 0.1778, 0.2692, 0.6748]]}}, "values": {"volume_Å3_per_atom": 30.04, "density_g_per_cm3": 2.54, "band_gap_eV": 2.28, "least_direct_gap_eV": 2.28, "magnetic_order": "none"}, "measured": ["Measured at an unlisted temperature: a = 10.712 Å, b = 11.289 Å and c = 7.705 Å (Bensch and Dürichen, Zeitschrift für Kristallographie - New Crystal Structures 212, 95, 1997; COD 8103946). The relaxed volume is 3.1% larger. In the measured cell, the relaxed fractional coordinates put every atom within 0.10 Å of its measured place."], "notes_on_the_results": {"notes": ["Relaxed K₃SbS₄: space group Cmc2_1, 16 atoms in the primitive cell, 30.04 Å³ per atom, 2.54 g/cm³", "Neighbours: K1 has 7 S (5 at 3.14 to 3.33 and 2 at 3.75 Å). K2 has 6 S at 3.22 to 3.39 Å. Sb has 4 S (2 at 2.35 and 2 at 2.36 Å) [SbS₄ tetrahedron]. S1 has 1 Sb at 2.36 Å and 4 K (1 at 3.14, 2 at 3.25 and 1 at 3.28 Å). S2 has 1 Sb at 2.36 Å and 5 K (2 at 3.25, 2 at 3.31 and 1 at 3.33 Å). S3 has 1 Sb at 2.35 Å and 5 K at 3.22 to 3.75 Å. The shortest K–K distance is 3.88 Å and K–Sb 3.94 Å.", "Elemental S couldn't be calculated in AM05, so there is no formation energy.", "Magnetism: no moments survive from a start with parallel spins.", "Band gap (AM05): 2.28 eV, direct, at Γ."]}, "run_times": {"this_calculation": ["VASP, AM05 single point, 2 runs (16 atoms): 69 s (48 k-points) and 84 s (16 k-points, spin-polarised, light settings) on 32 vCPUs.", "The learned potential PET-OMat, finite-difference Hessian to precondition DFT's relaxation (16 atoms): 9 s on 4 vCPUs (Intel Xeon).", "VASP, AM05 relaxation (16 atoms, 16 k-points, 3 steps): 2.9 min on 32 vCPUs (AMD EPYC).", "VASP, AM05 single point with band energies (16 atoms, 3×3×3 k-mesh, bands at 53 k-points): 3.9 min on 32 vCPUs (AMD EPYC).", "Together these used 5.0 vCPU-hours."]}}